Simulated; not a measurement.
{"fragment": "AlH2F", "formula": "AlH2F", "face": "D0₂₃-ZrAl₃(110)", "about": "Part of a network of reactions for the thermal atomic layer deposition of ZrAl3 on itself. The slab was cut from the crystal at rev-vdW-DF2's lattice (a = 4.007, c = 17.296 Å), and is 8.6 Å thick, with its lowest 57% of atoms held and Al outermost. In rev-vdW-DF2 it had the lowest surface energy of 26 endings of 5 low-index faces that aren't polar, each in its smallest cell, at chemical potentials midway between those of the film's equilibria with its two neighbouring solids. In rev-vdW-DF2's tests of this slab with Cl, CO and an adatom, a finer k-mesh than the energies' moved an energy of adsorption by up to 0.03 eV (1.9%), a wider cell (where the site was the same) by 0.01 eV (0.7%), and more held layers by 0.05 eV (3.6%), where the percentages are of those energies' mean size. The film is taken to be this form of the crystal, though it may grow in another, or be amorphous.", "method": "Plane-wave PAW DFT. rev-vdW-DF2 made the structures and vibrations, from starts that learned potentials proposed, and r²SCAN+rVV10, optB88-vdW and RPBE are single points on those structures. optB88-vdW is close kin to rev-vdW-DF2, so their agreement shows little, and RPBE has no dispersion, so it binds large fragments too weakly. A star marks what is adsorbed. Each fragment is alone in its cell on a clean face, where a film that grows is crowded and rough. Energies are electronic, with no zero-point energy unless they say so. The slab is Al66Zr18, with its lowest 48 atoms held, in a cell of 1.47 nm² by 25 Å, with a dipole correction. Its k-mesh is 2×2 shifted for structures and 3×3 shifted for energies, which are extrapolated from a Gaussian smearing of 0.2 eV. Each energy had a search for lower electronic states. rev-vdW-DF2's also tested for a magnet, and the other methods have spin only where it found one. Free molecules and solids were relaxed in rev-vdW-DF2 too, in cells and meshes of their own, and each method has one cutoff for them and the slab. Atoms count as bonded within 1.22 times the sum of their covalent radii plus 0.1 Å, and hollows of different stacking aren't told apart. Wavenumbers are with the slab held still, so by the reduced mass the stretch of a bond to one of its atoms is too low, by up to about half where that atom is much the lighter.", "search": "The learned potential PET-MAD relaxed 40 starts, which were made by docking it at random sites. It then tried 16 changes to the lowest. Another learned potential relaxed 96 more starts. DFT relaxed 5 of the proposed structures.", "known_errors": ["Against 9 binding energies of H, O and small molecules on Ru, Rh and Ir, derived from measurements, the mean absolute error was 0.33 eV (29% of the mean size) in rev-vdW-DF2, 0.49 (43%) in r²SCAN+rVV10, 0.33 (29%) in optB88-vdW and 0.29 (25%) in RPBE. In rev-vdW-DF2, all of them were too strong. RPBE's error is mostly that of NH₃ and two alkanes, which it binds too weakly or not at all. In rev-vdW-DF2, 7 differences between them of over 0.2 eV (0.61 on average) were 25% off, and 100% had the right sign. So rev-vdW-DF2 missed our pass mark (0.2 eV and 25%, with differences under 50% off and 85% right in sign). Trends between faces are barely tested. No measured case had a halogen, a precursor or a large ligand, or was on Mo or a compound.", "In all 26 whole reactions that were checked against tabulated enthalpies (of metal halides, carbonyls and RuO₄), all four methods put the way from the gaseous precursor to the film too far uphill, by a mean 1.6 to 1.9 eV a molecule (47% to 57% of the mean size). Their spread doesn't show this error, and how it's shared among the steps is unknown.", "A random 75 early fragments were searched again, about three times as hard and from another seed. In rev-vdW-DF2 that found a state over 0.1 eV lower (3% of a mean formation energy) in 6 of them, by at most 0.8 eV. The larger ones among them had had about 50 to 65 starts on PET-MAD, where later ones have 112."], "first_starts_that_became_something_else_on_PET-MAD": {"AlHF* + H*": 9, "AlF* + 2 H*": 1}, "adsorption_energy_eV": {"reaction": "AlH2F(g) → AlH2F*", "rev-vdW-DF2": -2.04, "r²SCAN+rVV10": -2.32, "optB88-vdW": -2.0, "RPBE": -1.61, "range": "0.71 eV, 36% of their mean size (0.32 eV without RPBE)", "signs": "agree"}, "formation_energy_eV": {"reaction": "Al(solid) + HF(g) + 0.5 H2(g) → AlH2F*", "rev-vdW-DF2": -2.48, "r²SCAN+rVV10": -2.65, "optB88-vdW": -2.67, "RPBE": -2.02, "range": "0.65 eV, 26% of their mean size (0.19 eV without RPBE)", "signs": "agree"}, "desorption": {"about": "Whole, by detailed balance with an ideal gas, assuming that every collision sticks with no barrier, on 15 sites a nm². It may react sooner. The adsorbate's atoms vibrate harmonically on a rigid slab, with imaginary modes and those under 50 cm⁻¹ raised to that, which understates the entropy of what is loosely bound.", "°C": [200, 300, 400], "rev-vdW-DF2_zero_point_change_on_adsorbing_eV": 0.04, "free_energy_of_adsorption_at_10_Pa_eV": {"rev-vdW-DF2": [-0.76, -0.5, -0.24], "r²SCAN+rVV10": [-1.03, -0.77, -0.52], "optB88-vdW": [-0.72, -0.46, -0.2], "RPBE": [-0.32, -0.06, 0.19]}, "log10_rate_constant_per_s": {"rev-vdW-DF2": [-4.0, -0.4, 2.2], "r²SCAN+rVV10": [-6.9, -2.8, 0.1], "optB88-vdW": [-3.6, 0.0, 2.5], "RPBE": [0.7, 3.5, 5.4], "range": [7.6, 6.3, 5.3], "range_without_RPBE": [3.3, 2.8, 2.4]}}, "in_rev-vdW-DF2": {"bonded": "Al to 3 Al and 1 Zr; F to 1 Al; H to 1 Al", "bonds_to_the_slab_Å": {"Al1–Al(s)": [2.7, 2.9, 3.06], "Al1–Zr(s)": [2.9], "F2–Al(s)": [1.89], "H3–Al(s)": [1.74]}, "own_bonds_Å": {"Al1–F2": 1.86, "Al1–H3": 1.83, "Al1–H4": 1.59}, "bader_charge_e": -1.08, "bader_charges_e": {"Al1": 1.46, "F2": -0.97, "H3": -0.86, "H4": -0.7}, "work_function_eV": {"clean": 4.21, "with_it": 4.49}, "d_band_centre_of_the_bonded_atoms_when_clean_eV": 1.24, "largest_move_of_a_slab_atom_Å": 0.17, "wavenumbers_cm-1": "115 148 175 226 294 434 445 543 609 1011 1325 1838", "poses_and_their_eV_above_it_on_the_structures_mesh": [["Al to 3 Al and 1 Zr; F to 1 Al; H to 1 Al", 0.0], ["Al to 2 Al and 1 Zr; H to 1 Al (×2)", 0.03], ["Al to 2 Al and 1 Zr; F to 1 Al; H to 1 Al", 0.06], ["Al to 2 Al and 1 Zr; H to 1 Al (×2)", 0.09]], "structure_Å": "Al1 0.00 0.00 1.36; F2 0.29 -1.82 1.61; H3 -1.79 0.17 1.71; H4 0.61 0.71 2.65; Zr(s) 0.16 0.25 -1.52; Al(s) -0.34 2.71 -0.03; Al(s) -2.31 0.65 0.12; Al(s) 0.69 -2.38 -0.16"}, "run_times": ["a search for a fragment's poses with the learned potential PET-MAD (88 atoms): 145 s on 16 vCPUs (AMD EPYC).", "relaxations with a learned potential, and not DFT (88 atoms): 12 s on one shared H100.", "rev-vdW-DF2 relaxation of a slab, 6 runs (84 to 88 atoms): 34 to 128 s each on 16 vCPUs (AMD EPYC, Intel Xeon).", "rev-vdW-DF2 single point on a slab, with a search for lower electronic states, 4 runs (84 to 88 atoms): 63 to 272 s each on 16 vCPUs (AMD EPYC, Intel Xeon).", "r²SCAN+rVV10 single point on a slab, with a search for lower electronic states, 2 runs (84 to 88 atoms): 99 s each on 16 vCPUs (AMD EPYC).", "optB88-vdW single point on a slab, with a search for lower electronic states, 2 runs (84 to 88 atoms): 56 to 75 s each on 16 vCPUs (AMD EPYC, Intel Xeon).", "RPBE single point on a slab, with a search for lower electronic states, 2 runs (84 to 88 atoms): 28 to 31 s each on 16 vCPUs (AMD EPYC).", "rev-vdW-DF2 force constants of an adsorbate by finite differences in the DFT code (88 atoms): 262 s on 16 vCPUs (AMD EPYC)."]}